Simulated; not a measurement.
{"formula": "Rb2PoBr2Cl4", "space_group": "I4/m", "property": "spin–orbit splittings at the band edges", "method": {"name": "r²SCAN with spin–orbit coupling", "program": "dft", "known_error": "In our tests on 11 semiconductors with no atom heavier than tellurium, r²SCAN's split-off energies were typically 5% under the measured ones (in Carrier and Wei, arXiv:cond-mat/0403409), while its gaps are usually too narrow, and its spin splittings have had only one test against measurement (Sakano et al., arXiv:1205.3005)."}, "notes": ["The bands, and so the gap, were made self-consistent with spin–orbit coupling, with no atom moved.", "The crystal has an inversion, which with time reversal keeps every level twofold, so no band's spins are split.", "Coordinates of k are in the reciprocal axes of the conventional cell.", "The remaining notes are on the crystal's structure and ground state.", "Nearly all the compounds of Po from which the hull is built are copies of like elements' compounds, so a missing competing phase is likelier than usual.", "Without spin–orbit coupling, the gap in r²SCAN+rVV10 of a compound of Pb, Bi or Po can be far wider than the real one, as it is in PbTe and Bi₂Te₃.", "With spin–orbit coupling a gap in r²SCAN+rVV10 is usually too narrow, so it needn't be nearer the real one than the gap without."], "values": {"r²SCAN_gap_without_the_coupling_eV": 3.21, "r²SCAN_gap_with_the_coupling_eV": 2.22, "valence_top_at": "zone-boundary point k = (0, 0, 1)", "conduction_bottom_at": "Γ", "valence_spin_splitting_meV": 0, "valence_spin_splitting_coefficient_α_eV_Å": 0, "conduction_spin_splitting_meV": 0, "conduction_spin_splitting_coefficient_α_eV_Å": 0}, "structure": {"cell": {"a": 7.284, "c": 10.787}, "sites": [["Rb", "4d", 0, 0.5, 0.25], ["Po", "2a", 0, 0, 0], ["Br", "4e", 0, 0, 0.2563], ["Cl", "8h", 0.2018, 0.2955, 0]], "relaxed_in": "r²SCAN+rVV10", "starting_structure": "a guess, made by putting other elements into another crystal's structure, with its cell estimated from like compounds, by learned potentials and a fit to DFT's volumes"}, "ground_state": {"method": "r²SCAN+rVV10", "program": "dft", "energy_above_hull_meV_per_atom": 0, "magnetic_order": "none"}, "notes_on_the_results": {"notes": ["Without the coupling, the conduction edge at the zone-boundary point k = (0.5, 0, 0.5) has three levels within 1.04 eV. With it, the second pair of levels there lies 1.87 eV higher than the first, and the third 2.44 eV higher. The closest fit to one threefold level has a split-off energy of 1.98 eV. That doesn't count as a value, since levels so far apart may be unrelated, and fit by chance.", "Without the coupling, the valence edge isn't a threefold level that lies clear of the other bands, so it gets no split-off energy."]}, "run_times": {"this_property": ["r²SCAN single point, 2 runs (9 atoms): 11 s (4×4×4 k-mesh) and 13 s (5×5×5 k-mesh) on 4 vCPUs (Intel Xeon).", "r²SCAN single point with band energies, 2 runs (9 atoms, 4×4×4 k-mesh): 13 s (bands at 54 k-points) and 18 s (bands at 29 k-points) on 4 vCPUs.", "r²SCAN+SOC single point with band energies (9 atoms, 4×4×4 k-mesh, with a search for the band edges over many further k-points): 75 s on 16 vCPUs (Intel Xeon).", "Together these used 24 vCPU-minutes."]}}